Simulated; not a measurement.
{"formula": "La", "space_group": "P6_3/mmc", "property": "surface energy and work function", "of": {"face": "(0 0 0 1)", "terminations": ["La, with La at 3.01 Å beneath it as cut", "La, with La at 3.01 Å beneath it as cut"]}, "method": {"name": "r²SCAN on a slab", "program": "dft", "known_error": "In our r²SCAN tests, work functions were 0.2 eV too low on average and up to 0.7 (37 faces of 16 crystals), and five elements' mean surface energies within 21% of measurement; compounds' are untested."}, "notes": ["The surface stress is rough: in our test on one face of a metal, it went from 0.8 to 1.9 N/m with the mesh and the thickness.", "The cut breaks 24.2 La–La (3.72 Å) bonds per nm², for the two new faces together.", "The slab's two sides end in the same planes, but their atoms may lie differently, so its energy and stress are their means, and any pair of numbers has one for each.", "The slab is bare and stoichiometric. A learned potential (PET-OMat) chose its cut and starting positions, from which r²SCAN relaxed it, with its middle held. A reconstruction may have been missed, and no other thickness was tried."], "structure": {"cell": {"a": 3.782, "c": 12.036}, "sites": [["La", "2a", 0, 0, 0], ["La", "2c", "1/3", "2/3", 0.25]], "relaxed_in": "r²SCAN", "starting_structure": "a measured one from the Crystallography Open Database", "slab": {"atoms": 4, "thickness_A": 12.0, "surface_cell": {"a": 3.78, "b": 3.78, "gamma": 120.0}}}, "values": {"mean_surface_energy_J_per_m2": 0.74, "work_function_eV": [3.22, 3.29], "mean_tensile_surface_stress_averaged_over_directions_N_per_m": 0.6, "outer_atoms_move_out_from_slab_middle_A": [{"La": -0.15}, {"La": -0.2}]}, "measured": ["The measured work function is 3.5 ± 0.2 eV, at room temperature, by photoelectric yield, on a polycrystalline film (Eastman, Physical Review B, 1970).", "A measured value depends on the face, and on how clean and flat the surface was.", "Measured on La (A3 (hexagonal), P63/mmc): work function 3.3 eV (thermionic emission).", "Measured on La (P63/mmc): work function 3.3 eV (value at 0 K).", "Measured on La (P63/mmc): work function 3.5 eV (photoelectric measurement)."], "ground_state": {"method": "r²SCAN", "program": "dft", "energy_above_hull_meV_per_atom": 0, "magnetic_order": "none"}, "run_times": {"this_property": ["The learned potential PET-OMat, first guess at the structure, which DFT may not use (4 atoms): 13 s on 4 vCPUs (AMD EPYC).", "The learned potential PET-OMat, screening and relaxations of candidate slabs, 3 runs (at most 112 atoms): from 12 s (1 face) to 1.8 min (14 faces) on 16 vCPUs, summing to 2.5 min.", "r²SCAN relaxation in a fixed cell, 3 runs (20 atoms, 30 k-points, cell with vacuum): from 41 s to 96 s (both of those: 5 steps) on 16 vCPUs (AMD EPYC), summing to 3.1 min.", "r²SCAN relaxation in a fixed cell (4 atoms, 100 k-points, cell with vacuum, 4 steps): 15 s on 4 vCPUs (AMD EPYC).", "r²SCAN single point, 3 runs (20 atoms, cell with vacuum): from 47 s to 1.8 min (both of those: 75 k-points) on 16 vCPUs (AMD EPYC), summing to 3.5 min.", "r²SCAN single point, 4 runs (4 atoms): from 15 s (1,350 k-points) to 76 s (1,380 k-points) on 4 vCPUs, summing to 2.5 min.", "Together these used 2.6 vCPU-hours.", "These runs were for 4 cuts of its faces together."]}}